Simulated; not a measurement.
{"formula": "CsNa2TcO4", "space_group": "I-42m", "property": "relaxed structure and formation energy", "method": {"name": "r²SCAN", "program": "dft", "known_error": "On oxides and halides in our tests, it missed measured formation enthalpies by 0.07 eV per atom and volumes by 1% on average. Its competing phases and elements may have used any of our builds. Put on one zero, their energies agreed within 0.13 meV per atom in nine of ten, but about one magnetic run in fifty ended in another state."}, "notes": ["A learned potential took the relaxation's first steps, and DFT finished it. No distortion of lower symmetry was looked for, except any that an order of spins or orbitals brings, so the crystal may be unstable against one.", "The hull is built from a list of measured and predicted phases of these elements, in the same method. Most of those were relaxed by a learned potential and then loosely by DFT, which in a few left the potential's cell as it was.", "In our tests the cohesive energies of 22 transition metals missed by 0.4 eV per atom on average, and a compound carries its elements' errors in proportion.", "The density takes Tc's mass number as 98.", "The formation energy is relative to bcc Cs, bcc Na, hcp Tc and O₂ molecules.", "Our list of phases has no other structure of this formula, so none was compared.", "Technetium has no stable isotope, so this crystal is radioactive.", "Its gap is called direct or indirect in the zone of the magnetic cell, which is twice as large as the crystal's primitive cell and folds its bands.", "r²SCAN can choose the wrong magnetic order, or give one to a crystal that really has none."], "caution": "Some of these results are doubtful; see the notes after them.", "values": {"formation_energy_eV_per_atom": -1.724, "energy_above_hull_meV_per_atom": 50, "cohesive_energy_eV_per_atom": 4.28, "band_gap_eV": 1.48, "gap_is_direct": false, "least_direct_gap_eV": 1.65, "density_g_per_cm3": 4.01, "volume_Å3_per_atom": 17.64, "magnetic_order": "antiferromagnetic", "kind_of_order_is_decided_in_this_method": true, "net_moment_μB_per_formula_unit": 0.0, "dimensions_of_bonding": 3, "is_polar": false, "nearest_neighbours_Å": {"Tc–O": 1.84, "Na–O": 2.38, "Cs–O": 2.96}, "neighbours": {"Cs": "8 O (4 at 2.96 and 4 at 3.22 Å) [distorted CsO₈ triangular dodecahedron]", "Na": "4 O at 2.38 Å [NaO₄, with angles of 98 and 136°]", "Tc": "4 O at 1.84 Å [TcO₄ tetrahedron]", "O": "1 Tc at 1.84 Å, 2 Na at 2.38 Å and 2 Cs at 2.96 and 3.22 Å"}, "shortest_distances_of_other_pairs_Å": {"Cs–Na": 3.58, "Na–Tc": 3.58, "Cs–Tc": 3.93, "Na–Na": 3.93}, "lowest_mixture_of_other_formulas": [{"formula": "Na4TcO5", "space_group": "P-1", "share_of_atoms": 0.417, "formation_energy_eV_per_atom": -1.772, "structure_is_by_analogy": true}, {"formula": "Cs3TcO4", "space_group": "Pnma", "share_of_atoms": 0.333, "formation_energy_eV_per_atom": -1.746, "structure_is_by_analogy": true}, {"formula": "Na2TcO3", "space_group": "C2/m", "share_of_atoms": 0.25, "formation_energy_eV_per_atom": -1.815, "structure_is_by_analogy": true}], "energy_above_that_mixture_meV_per_atom": 50}, "structure": {"cell": {"a": 5.99, "c": 7.866}, "sites": [["Cs", "2a", 0, 0, 0], ["Na", "4d", 0, 0.5, 0.25], ["Tc", "2b", 0, 0, 0.5], ["O", "8i", 0.1752, 0.1752, 0.3628]], "relaxed_in": "r²SCAN", "before_relaxation": {"source": "a calculated one from the Alexandria database", "space_group": "I-42m", "cell": {"a": 6.053, "c": 8.055}, "sites": [["Cs", "2a", 0, 0, 0], ["Na", "4d", 0, 0.5, 0.25], ["Tc", "2b", 0, 0, 0.5], ["O", "8i", 0.1755, 0.1755, 0.364]]}}, "notes_on_the_results": {"notes": ["Through its 4 O, Na shares corners with 4 Na (Na–O–Na 126°) and 4 Tc. Through its 4 O, Tc shares corners with 8 Na. That count leaves out Cs.", "Without a U, the gap in r²SCAN of a compound with moments on an open d shell can be several times too narrow."]}, "run_times": {"relaxation_and_ground_state": ["The learned potential PET-MAD, first guess at the structure, which DFT may not use (8 atoms): 12 s on 4 vCPUs (Intel Xeon).", "r²SCAN single point, 10 runs: from 6 s (8 atoms, 75 k-points, light settings) to 29 s (16 atoms, 150 k-points, spin-polarised) on 4 vCPUs (Intel Xeon), summing to 2.2 min.", "r²SCAN relaxation (8 atoms, 75 k-points, spin-polarised, 6 steps): 15 s on 4 vCPUs (Intel Xeon).", "r²SCAN single point with band energies, 3 runs (16 atoms, 150 k-points, spin-polarised): from 13 s (bands at 43 k-points) to 24 s (bands at 35 k-points) on 16 vCPUs, summing to 51 s.", "Together these used 24 vCPU-minutes."]}}